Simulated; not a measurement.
{"formula": "BiSbTe3", "space_group": "P2/m", "property": "barrier to an ion's migration", "of": {"ion": "Te", "charge": -2, "mechanism": "vacancy", "path": "the easiest"}, "method": {"name": "HSE06 in a supercell, on paths from nudged elastic bands in the learned potential PET-MAD", "program": "The DFT code, with UPET 0.3.1 and ASE 3.30 for the paths", "known_error": "In our tests on 21 barriers of charged defects in insulators, nearly all of them vacancies, HSE06 missed the measured one by 0.16 eV on average and was too low in 17, where r²SCAN missed by 0.13 eV."}, "notes": ["The barrier is the least energy, above the lowest form of one isolated vacancy, at which the hops that were found join into an endless path. The energy to make the vacancy, its binding to other defects, and zero-point motion are left out.", "The potential's own figures and the size corrections come from structures that the learned potential PET-MAD relaxed and DFT didn't. The potential was trained on r²SCAN, and has no notion of charge.", "Each energy has its own size correction, for the strain between the defect and its periodic copies, which the potential finds in a cell of 240 atoms.", "HSE06 samples the supercell's whole zone with a mesh of 4 k-points.", "An element's sites are numbered in the order in which the structure lists them.", "The search follows a limited number of forms and hops, and can miss a lower path.", "Fixed settings of the search for hops, unless a run says otherwise: BFGS relaxes the defect's forms to 0.015 eV/Å or for 150 steps, whichever comes first. Each hop is first relaxed halfway along, in up to 5 of the roomiest ways past the atoms in between. Only hops that may bear on a barrier, and a few more, get a band, by one of those ways. Another way gets one only if its middle lies below that band's top, so a lower way can be missed. A band starts with 5 to 9 images between its ends, and has springs of 1 eV/Å² and the improved tangent. FIRE moves it to 0.3 eV/Å or for 25 steps, and then, with its top image climbing and looser limits for the others, to 0.04 eV/Å or for 80 steps. A band that passes a resting place is split there. A top image that hasn't settled is then moved on its own, by BFGS. A hop is given up if its ends relax to other places, if over 0.12 eV/Å is left on its top image, or if an atom jumps over 2.2 Å between images. In a larger cell BFGS relaxes each form and saddle to 0.01 eV/Å or for 110 steps, with a saddle kept from moving along its band. Any band still running 120 minutes into the search is stopped, and so is any relaxation at 180 minutes.", "Fixed settings of DFT's correction of a hop: it takes up to 10 quasi-Newton steps, which start from the potential's force constants and move no atom over 0.2 Å. They end once the next is predicted to change the energy by under 0.02 eV, or 0.06 after the last that is allowed, and that change is added. A saddle whose first forces reach 0.15 eV/Å (rms) is also tested by a step off it, if any step is left. HSE06 takes its own such steps after the semilocal functional's, from that one's geometry and force constants wherever it has settled the cell.", "The values leave out spin–orbit coupling.", "The remaining notes are on the crystal's structure and ground state.", "The ground state's two gaps alone don't show whether spin–orbit coupling has inverted the bands.", "Without spin–orbit coupling, the gap in r²SCAN+rVV10 of a compound of Pb, Bi or Po can be far wider than the real one, as it is in PbTe and Bi₂Te₃.", "With spin–orbit coupling a gap in r²SCAN+rVV10 is usually too narrow, unless the bands are inverted, so it needn't be nearer the real one than the gap without."], "caution": "Some of these results are doubtful; see the notes after them.", "structure": {"cell": {"a": 7.521, "b": 4.338, "c": 10.715, "beta": 103.49}, "sites": [["Bi", "2m", 0.3964, 0, 0.1946], ["Sb", "2n", 0.1015, 0.5, 0.8087], ["Te", "1a", 0, 0, 0], ["Te", "1e", 0.5, 0.5, 0], ["Te", "2m", 0.207, 0, 0.6467], ["Te", "2n", 0.2762, 0.5, 0.3593]], "relaxed_in": "r²SCAN+rVV10", "starting_structure": "an ordered model of a disordered alloy, made by putting other elements into a structure from the Materials Project or the Crystallography Open Database and relaxing it with the learned potential PET-OMat"}, "values": {"barrier_eV": 1.18, "path_crosses_the_crystal": "along b", "hops_calculated_in_DFT": [{"between": "Te3 and Te4", "length_Å": 3.9, "saddle_above_the_lowest_form_eV": 1.18}, {"between": "Te3 and Te3", "length_Å": 4.34, "direction": "along b", "saddle_above_the_lowest_form_eV": 1.23}], "energy_above_the_lowest_form_eV": {"Te3": 0.0, "Te1": 0.21, "Te4": 0.28, "Te2": 0.43}, "neighbours_of_the_moving_ion": {"at_the_limiting_saddle": "2 Bi at 2.93 to 3.17 Å and 2 Sb at 3.89 to 4.51 Å", "nearest_other_atom_there": "Te at 3.63 Å", "nearest_Bi_when_it_is_on_its_lattice_site": "2 at 3.06 Å"}, "size_correction_in_the_barrier_eV": -0.03, "by_the_learned_potential_alone": {"barrier_eV": 1.05, "energies_along_the_limiting_hop_without_size_correction_eV": [0.0, 0.15, 0.77, 1.06, 1.08, 0.9, 0.4, 0.24, 0.18], "limiting_hop_bows_by_Å": 0.3}}, "ground_state": {"method": "r²SCAN+rVV10", "program": "dft", "energy_above_hull_meV_per_atom": 0, "magnetic_order": "none"}, "notes_on_the_results": {"notes": ["The supercell has 60 atoms and repeats every 11.6 Å, with the crystal's lattice held. The vacancy is made by removing Te²⁻, against a uniform background charge, so no polaron goes with it. The lattice is r²SCAN+rVV10's, and HSE06's own could give another barrier. Nothing is added to HSE06 for the dispersion forces that the ground state's method has. The potential has no notion of charge, so its own energies may be those of another charge.", "As the potential relaxes it, without DFT, the vacancy is lowest at Te3. It is 0.06 eV higher at Te1, 0.24 eV higher at Te4 and 0.25 eV higher at Te2.", "For comparison, r²SCAN+rVV10 by the DFT code puts the limiting saddle 1.16 eV above the same form of the vacancy, with the same correction for the cell's size, where HSE06 has 1.18.", "On the vacancy as r²SCAN+rVV10 had relaxed it, HSE06 found forces of 0.13 eV/Å (rms), and took 1 step, which moved atoms by up to 0.08 Å. On the saddle as r²SCAN+rVV10 had relaxed it, HSE06 found forces of 0.14 eV/Å (rms), and took 2 steps, which moved atoms by up to 0.14 Å.", "Of 22 candidate hops, the potential has a finished band for 16. With no correction for the cell's size, it has the limiting hop's top at 1.08 eV. The lowest hops that this calculation left to the potential are one from Te4 to Te4, of 3.96 Å in the ac plane, with its top at 1.18 eV; one from Te3 to Te3, of 3.87 Å in the ac plane, at 1.36 eV; one from Te3 to Te4, of 4.46 Å along ⟨110⟩, at 1.37 eV. Those with no finished band include one from Te4 to Te2, of 6.29 Å, whose roughly relaxed middle lies at 1.32 eV.", "To the potential this lattice is squeezed, with a mean pressure of 0.8 GPa, which can shift its own values.", "In the supercell the potential has 1.08 eV for the saddle that limits its own easiest path, and on the same structures, with no atom moved, a second potential, PET-OMat, has 1.08 eV."]}, "run_times": {"this_property": ["HSE06 single point (10 atoms, 30 k-points): 17 s on 16 vCPUs (AMD EPYC).", "HSE06 single point, 13 runs (59 atoms, 4 k-points, charged cell): 80 s to 2.8 min each on 32 vCPUs (AMD EPYC), summing to 28 min.", "r²SCAN+rVV10 single point (10 atoms, 30 k-points): 8 s on 4 vCPUs (AMD EPYC).", "r²SCAN+rVV10 single point, 19 runs (59 atoms, 4 k-points, charged cell): 18 to 32 s each on 16 vCPUs (AMD EPYC), summing to 7.5 min.", "The learned potential PET-MAD, relaxations and nudged elastic bands for a vacancy's hops, then single points of the smaller cell in PET-OMat (59 atoms, at least 16 paths, minima and saddles relaxed again with 239 atoms): 19 min on 16 vCPUs (AMD EPYC).", "The learned potential PET-MAD, finite-difference Hessian to precondition DFT's steps, 6 runs (59 atoms): 32 to 44 s each on 4 vCPUs, summing to 3.5 min.", "Together these used 22 vCPU-hours."]}}